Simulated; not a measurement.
{"formula": "Zn6Ga12Al", "space_group": "R-3", "property": "electric field gradients and quadrupole couplings", "method": {"name": "r²SCAN", "program": "dft", "known_error": "In our tests on 74 crystals, 83 quadrupole couplings of various elements lay typically 10% from the measured ones, and within 25% four times in five, though small ones can be far off."}, "notes": ["The gradients are for atoms at rest. Vzz is the tensor's principal value of largest size. A coupling is the size of eQVzz/h, for the isotope's tabulated quadrupole moment Q (Stone, IAEA, INDC(NDS)-0833, 2021). A site's number counts its element's sites in the structure's order."], "caution": "Some of these results are doubtful; see the notes after them.", "values": {"sites": {"Zn": {"Vzz_1e21_V_per_m2": 2.44, "asymmetry": 0.67, "isotope": "67Zn", "quadrupole_coupling_size_MHz": 7.2, "highest_NQR_line_MHz": 2.01}, "Ga1": {"Vzz_1e21_V_per_m2": -3.82, "asymmetry": 0.04, "isotope": "69Ga", "quadrupole_coupling_size_MHz": 15.8, "highest_NQR_line_MHz": 7.91}, "Ga2": {"Vzz_1e21_V_per_m2": -3.52, "asymmetry": 0.64, "isotope": "69Ga", "quadrupole_coupling_size_MHz": 14.6, "highest_NQR_line_MHz": 7.76}, "Al": {"Vzz_1e21_V_per_m2": 3.38, "asymmetry": 0.0, "Vzz_axis": "along c", "isotope": "27Al", "quadrupole_coupling_size_MHz": 12.0, "highest_NQR_line_MHz": 3.59}}}, "structure": {"cell": {"a": 10.77, "c": 10}, "sites": [["Zn", "18f", 0.0311, 0.1547, 0.6964], ["Ga", "18f", 0.059, 0.2638, 0.4364], ["Ga", "18f", 0.0699, 0.4666, 0.5998], ["Al", "3a", 0, 0, 0]], "relaxed_in": "r²SCAN", "starting_structure": "a calculated one from the Alexandria database"}, "ground_state": {"method": "r²SCAN", "program": "dft", "energy_above_hull_meV_per_atom": 81, "magnetic_order": "none"}, "notes_on_the_results": {"notes": ["By Löwdin's projections, Al's p orbital along the axis of Vzz holds 0.74 electrons, and the two across it 0.71 each on average. These counts move charge from anions to cations, so they compare only between sites with like neighbours, and to about 0.03 electron. In our tests an imbalance of under 0.2 electron followed the gradient poorly.", "At Zn, Ga1 and Ga2, a coarser mesh of k-points may change the gradient by up to a quarter, or by 0.04 × 10²¹ V/m² where it is small."]}, "run_times": {"this_property": ["r²SCAN single point with electric field gradients, 2 runs (19 atoms): 24 s (540 k-points) and 24 s (275 k-points) on 16 vCPUs (Intel Xeon).", "r²SCAN single point (19 atoms, 7×7×7 k-mesh): 23 s on 16 vCPUs (Intel Xeon).", "Together these used 19 vCPU-minutes."]}}